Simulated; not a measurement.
{"formula": "Li2Cu2TeO6", "space_group": "C2/m", "property": "Bader charges", "method": {"name": "r²SCAN+U (U = 3 eV on Cu), with Bader's analysis of the density", "program": "our DFT code", "known_error": "In our tests on over 100 crystals, our DFT code's and VASP's mean charges of an element differed by 0.01 e in the median, and by about 0.3 e at most, in perchlorates, where our DFT code's match a calculation with all the electrons."}, "notes": ["A Bader charge is not an oxidation state: in a salt it's usually smaller, and in an alloy it also counts how the atoms share the space.", "Our own script averages the atoms' charges, and gives any maximum of the density on a bond between two like atoms of a non-metal or metalloid to those atoms.", "The values leave out spin–orbit coupling.", "The remaining notes are on the crystal's structure and ground state.", "In our tests on ten oxides and oxychlorides of divalent Cu, the gap in r²SCAN with a U missed measured ones by 0.4 eV on average, and was from 1.0 too narrow to 0.4 too wide.", "r²SCAN+U can choose the wrong magnetic order, or give one to a crystal that really has none."], "values": {"mean_charges_e": {"Li": 0.91, "Cu": 1.18, "Te": 3.39, "O": -1.26}, "mean_basin_volumes_Å3": {"Li": 3.1, "Cu": 9.8, "Te": 8.5, "O": 13.8}}, "structure": {"cell": {"a": 5.658, "b": 8.601, "c": 5.343, "beta": 115.42}, "sites": [["Li", "4g", 0, 0.1987, 0], ["Cu", "4h", 0, 0.3365, 0.5], ["Te", "2c", 0, 0, 0.5], ["O", "4i", 0.2366, 0, 0.3179], ["O", "8j", 0.1956, 0.1656, 0.7438]], "relaxed_in": "r²SCAN+U (U = 3 eV on Cu)", "starting_structure": "a calculated one from the Materials Project"}, "ground_state": {"method": "r²SCAN+U", "program": "our DFT code", "energy_above_hull_meV_per_atom": 0, "magnetic_order": "antiferromagnetic"}, "run_times": {"this_property": ["Our DFT code, r²SCAN+U single point with Bader charges (22 atoms, 168 k-points, spin-polarised): 38 s on 16 vCPUs (AMD EPYC)."]}}